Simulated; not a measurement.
{"formula": "BaAg2SnSe4", "space_group": "Ama2", "property": "refractive index and optical absorption", "method": {"name": "r²SCAN+rVV10 by independent particles, moved to HSE06's gap, without excitons, local fields, phonons or spin–orbit coupling", "program": "dft", "known_error": "In our tests on 54 crystals with direct gaps over 1.2 eV, it missed the refractive index measured below the gap by 3% on average, while Abbe numbers were about a quarter too high, and absorption near the edge was often only half the measured."}, "notes": ["The onsets share the error of HSE06's gap. In our tests on 80 compounds of Cu or Ag, HSE06 missed the measured gap by 0.35 eV on average, and was usually too narrow.", "The remaining notes are on the crystal's structure and ground state.", "r²SCAN+rVV10 puts Cu's and Ag's filled d levels too high, so such a compound's gap is typically 0.6 to 1.1 eV too narrow, and can close."], "caution": "Some of these results are doubtful; see the notes after them.", "values": {"refractive_index_at_long_wavelengths": 2.62, "electronic_permittivity": 6.89, "refractive_index_at_589_nm": 3.09, "refractive_index_at_589_nm_by_polarisation": {"along a": 3.14, "along b": 2.8, "along c": 3.31}, "birefringence_at_long_wavelengths": 0.224, "birefringence_at_589_nm": 0.512, "abbe_number": null, "onset_of_direct_absorption_at_1_per_μm_eV": 1.94, "onset_above_band_gap_eV": 0.37, "onset_of_direct_absorption_at_10_per_μm_eV": 2.47, "direct_absorption_at_589_nm_per_μm": 3.7, "efficiency_of_an_ideal_solar_cell_0.5_μm_thick_by_direct_absorption_percent": 19.5}, "structure": {"cell": {"a": 11.717, "b": 11.24, "c": 6.947}, "sites": [["Ag", "8c", 0.1302, 0.2054, 0], ["Ba", "4a", 0, 0, 0.4171], ["Sn", "4b", 0.25, 0.355, 0.5006], ["Se", "4b", 0.25, 0.0475, 0.1976], ["Se", "4b", 0.25, 0.4063, 0.1479], ["Se", "8c", 0.0767, 0.2493, 0.6412]], "relaxed_in": "r²SCAN+rVV10", "starting_structure": "a calculated one from the Open Quantum Materials Database"}, "ground_state": {"method": "r²SCAN+rVV10", "program": "dft", "energy_above_hull_meV_per_atom": 12, "magnetic_order": "none"}, "notes_on_the_results": {"notes": ["Every transition is moved up by 0.57 eV, which makes the least direct gap 1.78 eV, as in HSE06. The band gap in HSE06 is 1.58 eV, and without phonons nothing is absorbed between the two.", "The transition across r²SCAN+rVV10's least direct gap, at Γ, is forbidden or nearly so: its Kane energy 2|p|²/m is under 0.01 eV. The first transition at that point whose mean Kane energy is 1 eV or more lies 0.04 eV higher.", "Some polarisation reaches 1 per μm at 1.85 eV, and at 2.05 eV all of them do, a spread of 0.20 eV. By axis, it is first reached at 2.05 eV along a, 1.85 eV along b and 1.95 eV along c.", "Up to 9 eV, the mean ε₂, smoothed by 0.1 eV, has peaks of 5.3 at 2.9 eV and 8.4 at 5.5 eV.", "Light of 589 nm lies above the direct gap, so the index there is the real part of a complex one, which we haven't tested and which can change fast with the wavelength. The mean index rises by 0.2498 from 656 to 486 nm, for an Abbe number of 8.4, which doesn't count, since the crystal absorbs at or near those wavelengths.", "Sunlight (AM1.5G) offers 26.4 mA/cm² above the band gap of 1.58 eV, of which a film 500 nm thick on a mirror, with no reflection at its front, absorbs 16.7 by direct transitions. With only the radiative loss of a perfect absorber with that gap, a film's efficiency would be 19.5%.", "Spin–orbit coupling, which is left out, narrows the least direct gap by 0.08 eV, and may move the onsets by as much.", "The remaining notes are on the crystal's structure and ground state.", "The crystal lies 12 meV per atom above another structure of this formula, a measured one (COD 4000566) in space group I222."]}, "run_times": {"this_property": ["HSE06 single point (16 atoms, 32 k-points): 26 s on 32 vCPUs (AMD EPYC).", "r²SCAN+rVV10 single point with independent-particle optics (16 atoms, 96 k-points, 48-point k-mesh for the optics, 217 bands, k·p interpolation between the k-points): 52 s on 16 vCPUs (AMD EPYC).", "r²SCAN+rVV10 single point with independent-particle optics (16 atoms, 96 k-points, 1 k-point for the optics, 36 empty bands): 40 s on 16 vCPUs (AMD EPYC).", "Together these used 38 vCPU-minutes."]}}